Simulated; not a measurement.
{"formula": "C11H15ClN2O2", "space_group": "P2_1/m", "property": "refractive index and optical absorption", "method": {"name": "r²SCAN+rVV10 by independent particles, moved to HSE06's gap, without excitons, local fields, phonons or spin–orbit coupling", "program": "dft", "known_error": "In our tests on three crystals of molecules or rare-gas atoms the refractive index was 6 to 9% too high, partly because their relaxed cells are denser than the measured ones."}, "notes": ["Local fields, which are strong in a molecule or a molecular ion, would lower the index most along its bonds, and can halve the birefringence, though they hardly changed a carbonate's.", "The onsets rest on HSE06's gap, which is too narrow in such crystals, and leave out excitons, which lower a real edge and so take back much of that error, or reverse it. In our two tests, that gap lay 0.3 and 0.4 eV above the measured edge of absorption.", "Coordinates of k are in the reciprocal axes of the conventional cell."], "caution": "The crystal's structure or ground state is in some doubt; see the notes after the results.", "values": {"refractive_index_at_long_wavelengths": 1.82, "electronic_permittivity": 3.32, "refractive_index_at_589_nm": 1.95, "refractive_index_at_589_nm_by_polarisation": {"along b": 1.57, "at 39° from a": 2.04, "at 27° from c": 2.18}, "birefringence_at_long_wavelengths": 0.41, "birefringence_at_589_nm": 0.615, "abbe_number": null, "onset_of_direct_absorption_at_1_per_μm_eV": 2.6, "onset_above_band_gap_eV": 0.06, "onset_of_direct_absorption_at_10_per_μm_eV": 2.72, "direct_absorption_at_589_nm_per_μm": 0, "efficiency_of_an_ideal_solar_cell_0.5_μm_thick_by_direct_absorption_percent": 7.8}, "structure": {"cell": {"a": 9.146, "b": 6.487, "c": 9.386, "beta": 102.15}, "sites": [["C", "2e", 0.0553, 0.25, 0.4802], ["C", "2e", 0.0744, 0.25, 0.6359], ["C", "2e", 0.2521, 0.25, 0.885], ["C", "2e", 0.423, 0.25, 0.9203], ["C", "2e", 0.6633, 0.25, 0.6645], ["C", "2e", 0.7877, 0.25, 0.4482], ["C", "2e", 0.7992, 0.25, 0.6005], ["C", "2e", 0.9127, 0.25, 0.3898], ["C", "2e", 0.9404, 0.25, 0.6889], ["C", "4f", 0.1984, 0.0538, 0.9494], ["H", "2e", 0.2952, 0.25, 0.6701], ["H", "2e", 0.4642, 0.25, 0.0381], ["H", "2e", 0.6943, 0.25, 0.7831], ["H", "2e", 0.9049, 0.25, 0.2735], ["H", "2e", 0.9473, 0.25, 0.805], ["H", "4f", 0.0783, 0.0287, 0.9153], ["H", "4f", 0.226, 0.0639, 0.0682], ["H", "4f", 0.2555, 0.5795, 0.9155], ["H", "4f", 0.4059, 0.6146, 0.3719], ["H", "4f", 0.466, 0.1131, 0.8753], ["O", "2e", 0.1529, 0.25, 0.2737], ["O", "2e", 0.308, 0.25, 0.4826], ["N", "2e", 0.1776, 0.25, 0.4084], ["N", "2e", 0.2105, 0.25, 0.7245], ["Cl", "2e", 0.6117, 0.25, 0.3339]], "relaxed_in": "r²SCAN+rVV10", "starting_structure": "a measured one from the Crystallography Open Database"}, "ground_state": {"method": "r²SCAN+rVV10", "program": "dft", "energy_above_hull_meV_per_atom": 282, "magnetic_order": "none"}, "notes_on_the_results": {"notes": ["Every transition is moved up by 0.71 eV, which makes the least direct gap 2.56 eV, as in HSE06. That is also its band gap, to within 0.02 eV.", "The transition across r²SCAN+rVV10's least direct gap, at the zone-boundary point k = (0, 0, 0.5), is forbidden or nearly so: its Kane energy 2|p|²/m is under 0.01 eV. The first transition at that point whose mean Kane energy is 1 eV or more lies 1.88 eV higher.", "Some polarisation reaches 1 per μm at 2.58 eV, and at 2.77 eV all of them do, a spread of 0.19 eV. The first polarisation lies at 33° from a and the last at 31° from a, 65° apart.", "Up to 10 eV, the mean ε₂, smoothed by 0.1 eV, has 5 peaks, of which the lowest in energy and the most prominent are 3.2 at 2.9 eV, 2.9 at 4.4 eV, 3.2 at 4.9 eV and 1.9 at 6.5 eV.", "The mean index rises by 0.2719 from 656 to 486 nm, for an Abbe number of 3.5, which doesn't count, since the crystal absorbs at or near those wavelengths.", "Sunlight (AM1.5G) offers 5.7 mA/cm² above the band gap of 2.54 eV, of which a film 500 nm thick on a mirror, with no reflection at its front, absorbs 3.8. With only the radiative loss of a perfect absorber with that gap, a film's efficiency would be 7.8%.", "The remaining notes are on the crystal's structure and ground state.", "Its volume ends 8% smaller than in the measured structure from which it began. The calculation leaves out thermal and zero-point expansion.", "In our tests on crystals of molecules, so narrow a gap in r²SCAN+rVV10 was typically 25 to 40% narrower than HSE06's, which may itself be too narrow."]}, "run_times": {"this_property": ["HSE06 single point with band energies (62 atoms, 18 k-points, bands at 6 k-points): 35 s on 16 vCPUs (AMD EPYC).", "r²SCAN+rVV10 single point with independent-particle optics (62 atoms, 32 k-points, 16-point k-mesh for the optics, 228 bands, k·p interpolation between the k-points): 31 s on 16 vCPUs (AMD EPYC).", "r²SCAN+rVV10 single point with independent-particle optics (62 atoms, 32 k-points, 1 k-point for the optics, 78 empty bands): 23 s on 16 vCPUs (AMD EPYC).", "Together these used 24 vCPU-minutes."]}}